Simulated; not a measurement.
{"material": "amorphous Si₁O₁.₄₅N₀.₃₆ on InGaSb₂", "family": "amorphous insulators on silicon, germanium and other cubic channels", "design": {"channel": "InGaSb2", "host": "Si", "guest": "Si", "share": 0.1, "nitrogen": 0.2}, "what": "one periodic stack of amorphous Si₁O₁.₄₅N₀.₃₆ and InGaSb₂(001), with two interfaces", "formula": "Ga24In24N28O108Sb40Si69", "method": "A stack is periodic, with two abrupt interfaces on InGaSb₂(001), and has no native oxide, interlayer, hydrogen or fixed charge. Both of the channel's faces end in Ga and In. The insulator has just enough extra anions to take the electrons of the faces' cut bonds. The channel is an unstrained, ordered cell of eight atoms, and not a random alloy. The insulator was melted and quenched between the faces by the learned potential PET-MAD, with every mass set to 25 u, under restraints that keep the channel whole, its back bonds free of anions, the anions apart and the film unpolarised. Then r²SCAN relaxed it for up to about eight steps at one k-point, with the channel's inner planes held, and lined up the two sides by the potentials at their atoms. The insulator's edges are medians over 6 cells of the glass alone, which PET-MAD quenched and r²SCAN relaxed. They are from PBE0 with 1/ε∞ of exact exchange, in one snapshot of PET-MAD's zero-point and 300 K vibrations. The channel's edges are HSE06's at r²SCAN's lattice, with the valence edge raised as spin–orbit coupling raises r²SCAN's. The code is our DFT code, but for the channel's lattice and spin–orbit shift and the glass's ε∞, which are VASP's.", "check_against_measurements": {"summary": "This method failed its check, against internal photoemission from one group on 12 channels and photoemission from seven groups on silicon. Between channels, a change in the insulator's conduction edge over the channel's valence edge was 0.68 eV off (root mean square), where 0.5 was allowed and predicting no change gives 0.70. A change of insulator was 0.69 eV off for electrons, against 0.64, and 0.87 for holes, against 0.92. Without silica, both were about twice as far off as predicting no change. Against internal photoemission, the conduction edges of insulators other than silica lay 0.5 eV too low on silicon, on average, and 0.5 eV too high on germanium. Barriers for holes were 0.7 eV too high on average, and Al₂O₃'s and HfO₂'s on silicon 0.9 to 2.3 eV too high. Nine of the alloy channels weren't compared, SiGe among them. The channel's gap, which the barrier for electrons subtracts, is unchecked, as are the density, the permittivity and the bonds.", "properties": {}}, "caveats": ["The potential feels no long-range field, and it sets where the ions near the interface end up, and so the interface's dipole. Melting eight pairs again in r²SCAN moved their mean barriers by up to 0.7 eV, and the standard errors leave that out.", "A stack has a gap if r²SCAN gives it over 0.3 eV at its one k-point. The others are averaged in, and the mean is unsound if they are the majority.", "By our own rule, a cell is partly crystallised if its cations' strongest Bragg peak is over half a perfect crystal's. Glassy ones have 0.15 to 0.4 of it, and some lie between.", "The hybrid's gaps of these glasses can miss those of real films by about 2 eV either way. Silica's is 9.9 eV against a measured 8.9 (Afanas'ev and Stesmans, 2000)."], "caution": "Some of these results are doubtful; see the notes after them.", "this_stack": {"electron_barrier_ev": 4.35, "hole_barrier_ev": 2.926, "r2scan_gap_at_one_k_point_ev": 0.061}, "mean_of_all_stacks": {"electron_barrier_ev": 3.943, "hole_barrier_ev": 3.332, "percent_with_a_gap": 50.0}, "partly_crystallised": false, "strongest_bragg_peak_of_the_cations": 0.164, "mean_atom_of_the_channel_faces": {"bonds_to_insulator_anions": 1.625, "bonds_to_insulator_cations": 0.25, "bonds_along_the_face": 0.125, "share_with_under_four_bonds": 0.312}, "largest_force_left_ev_angstrom": 0.105, "quench_ps": 13.8, "structure_from_learned_potential": {"lattice_angstrom": [[12.697, 0.0, 0.0], [0.0, 12.697, 0.0], [0.0, 0.0, 35.037]], "sites_fractional": [["Ga", 0.0487, 0.0332, 0.4482], ["In", 0.2527, 0.2332, 0.4449], ["Ga", 0.0412, 0.5283, 0.4493], ["In", 0.2344, 0.7141, 0.4453], ["Ga", 0.5451, 0.011, 0.4394], ["In", 0.7262, 0.1939, 0.4529], ["Ga", 0.4385, 0.4518, 0.4641], ["In", 0.7686, 0.7618, 0.44], ["Sb", 0.1223, 0.3757, 0.4061], ["Sb", 0.3969, 0.117, 0.4038], ["Sb", 0.1199, 0.8707, 0.4069], ["Sb", 0.3948, 0.6079, 0.4099], ["Sb", 0.6029, 0.3614, 0.4189], ["Sb", 0.8951, 0.1269, 0.4068], ["Sb", 0.6204, 0.8646, 0.3971], ["Sb", 0.8925, 0.6147, 0.4051], ["Ga", 0.9994, 0.2532, 0.3614], ["In", 0.2494, 0.9957, 0.3617], ["Ga", 0.0016, 0.7512, 0.361], ["In", 0.2532, 0.5037, 0.3614], ["Ga", 0.505, 0.2547, 0.3623], ["In", 0.7602, 0.0081, 0.3605], ["Ga", 0.491, 0.739, 0.3595], ["In", 0.7372, 0.4869, 0.3656], ["Sb", 0.1164, 0.125, 0.3171], ["Sb", 0.3836, 0.375, 0.3171], ["Sb", 0.1164, 0.625, 0.3171], ["Sb", 0.3836, 0.875, 0.3171], ["Sb", 0.6164, 0.125, 0.3171], ["Sb", 0.8836, 0.375, 0.3171], ["Sb", 0.6164, 0.625, 0.3171], ["Sb", 0.8836, 0.875, 0.3171], ["Ga", 0.0, 0.0, 0.2718], ["In", 0.25, 0.25, 0.2718], ["Ga", 0.0, 0.5, 0.2718], ["In", 0.25, 0.75, 0.2718], ["Ga", 0.5, 0.0, 0.2718], ["In", 0.75, 0.25, 0.2718], ["Ga", 0.5, 0.5, 0.2718], ["In", 0.75, 0.75, 0.2718], ["Sb", 0.1164, 0.375, 0.2265], ["Sb", 0.3836, 0.125, 0.2265], ["Sb", 0.1164, 0.875, 0.2265], ["Sb", 0.3836, 0.625, 0.2265], ["Sb", 0.6164, 0.375, 0.2265], ["Sb", 0.8836, 0.125, 0.2265], ["Sb", 0.6164, 0.875, 0.2265], ["Sb", 0.8836, 0.625, 0.2265], ["Ga", 0.0, 0.25, 0.1812], ["In", 0.25, 0.0, 0.1812], ["Ga", 0.0, 0.75, 0.1812], ["In", 0.25, 0.5, 0.1812], ["Ga", 0.5, 0.25, 0.1812], ["In", 0.75, 0.0, 0.1812], ["Ga", 0.5, 0.75, 0.1812], ["In", 0.75, 0.5, 0.1812], ["Sb", 0.1164, 0.125, 0.1359], ["Sb", 0.3836, 0.375, 0.1359], ["Sb", 0.1164, 0.625, 0.1359], ["Sb", 0.3836, 0.875, 0.1359], ["Sb", 0.6164, 0.125, 0.1359], ["Sb", 0.8836, 0.375, 0.1359], ["Sb", 0.6164, 0.625, 0.1359], ["Sb", 0.8836, 0.875, 0.1359], ["Ga", 0.0056, 0.9964, 0.0899], ["In", 0.233, 0.2656, 0.0911], ["Ga", 0.9995, 0.5024, 0.0912], ["In", 0.2409, 0.7558, 0.0878], ["Ga", 0.5043, 0.9964, 0.092], ["In", 0.7405, 0.2565, 0.0895], ["Ga", 0.504, 0.4991, 0.0919], ["In", 0.7342, 0.7653, 0.0933], ["Sb", 0.1131, 0.3917, 0.0411], ["Sb", 0.3857, 0.1405, 0.0549], ["Sb", 0.1193, 0.8858, 0.0393], ["Sb", 0.389, 0.6232, 0.0472], ["Sb", 0.6039, 0.38, 0.0408], ["Sb", 0.8696, 0.1135, 0.0512], ["Sb", 0.6286, 0.8976, 0.0435], ["Sb", 0.892, 0.6574, 0.0551], ["Ga", 0.9913, 0.2391, 0.0119], ["In", 0.2969, 0.0069, 0.0028], ["Ga", 0.946, 0.8011, 0.9985], ["In", 0.3047, 0.4636, 0.0003], ["Ga", 0.452, 0.2529, 0.9958], ["In", 0.819, 0.9748, 0.9879], ["Ga", 0.5087, 0.7638, 0.007], ["In", 0.7628, 0.5218, 0.0178], ["Si", 0.4267, 0.9873, 0.8841], ["O", 0.1079, 0.0235, 0.8995], ["O", 0.8124, 0.9879, 0.6752], ["O", 0.8301, 0.39, 0.9037], ["N", 0.1643, 0.3616, 0.9165], ["O", 0.4734, 0.8251, 0.7358], ["Si", 0.2902, 0.571, 0.7296], ["O", 0.4539, 0.3841, 0.8381], ["O", 0.2916, 0.0955, 0.8202], ["N", 0.77, 0.4252, 0.5733], ["O", 0.23, 0.0711, 0.6349], ["O", 0.8002, 0.2299, 0.5018], ["N", 0.1235, 0.2218, 0.8522], ["N", 0.6455, 0.0579, 0.4725], ["O", 0.2287, 0.1641, 0.9372], ["O", 0.4699, 0.1515, 0.6076], ["O", 0.3264, 0.6805, 0.7466], ["O", 0.93, 0.5621, 0.5537], ["O", 0.258, 0.6003, 0.6036], ["Si", 0.9835, 0.9008, 0.7573], ["O", 0.2986, 0.8259, 0.7919], ["Si", 0.2409, 0.8689, 0.5415], ["O", 0.6089, 0.2653, 0.5664], ["N", 0.4483, 0.07, 0.6781], ["Si", 0.489, 0.7686, 0.9117], ["O", 0.0209, 0.0643, 0.6595], ["Si", 0.0101, 0.7547, 0.6491], ["O", 0.2789, 0.4308, 0.5577], ["Si", 0.6406, 0.3873, 0.5723], ["O", 0.9728, 0.9749, 0.4871], ["Si", 0.5215, 0.5642, 0.5362], ["O", 0.1714, 0.41, 0.6214], ["Si", 0.2127, 0.1922, 0.8167], ["O", 0.0297, 0.5824, 0.7468], ["Si", 0.8205, 0.3753, 0.949], ["O", 0.3553, 0.2826, 0.8951], ["N", 0.6331, 0.8362, 0.6782], ["N", 0.8553, 0.4926, 0.9695], ["O", 0.2236, 0.7735, 0.5083], ["Si", 0.4993, 0.1964, 0.566], ["Si", 0.4137, 0.0771, 0.8066], ["N", 0.5481, 0.3984, 0.6946], ["O", 0.1043, 0.9175, 0.7732], ["O", 0.994, 0.7818, 0.7381], ["O", 0.6038, 0.9886, 0.7273], ["O", 0.7267, 0.0084, 0.5448], ["O", 0.9723, 0.9867, 0.7232], ["O", 0.6998, 0.3317, 0.9551], ["Si", 0.1975, 0.7095, 0.5959], ["O", 0.7917, 0.7708, 0.9071], ["O", 0.5794, 0.6009, 0.7306], ["O", 0.63, 0.0337, 0.64], ["O", 0.4723, 0.7765, 0.6279], ["Si", 0.4511, 0.9711, 0.5444], ["Si", 0.8237, 0.4305, 0.6211], ["O", 0.4621, 0.9999, 0.8402], ["Si", 0.941, 0.9808, 0.6796], ["O", 0.329, 0.911, 0.6539], ["O", 0.3376, 0.3545, 0.4853], ["Si", 0.5003, 0.071, 0.7268], ["O", 0.9272, 0.7191, 0.6099], ["O", 0.9866, 0.231, 0.9049], ["Si", 0.0724, 0.3085, 0.884], ["O", 0.0656, 0.1877, 0.6069], ["Si", 0.4486, 0.3646, 0.8836], ["O", 0.6925, 0.5773, 0.7901], ["Si", 0.3799, 0.8585, 0.6158], ["Si", 0.0284, 0.1553, 0.8237], ["Si", 0.1197, 0.135, 0.6441], ["N", 0.8656, 0.0649, 0.9354], ["Si", 0.5479, 0.0449, 0.9559], ["Si", 0.9787, 0.1581, 0.5757], ["N", 0.9814, 0.8562, 0.8873], ["N", 0.4958, 0.6982, 0.7945], ["Si", 0.4754, 0.3038, 0.7211], ["O", 0.9683, 0.8673, 0.6595], ["N", 0.2747, 0.546, 0.9517], ["O", 0.0481, 0.4636, 0.6821], ["O", 0.1218, 0.9167, 0.5424], ["Si", 0.4152, 0.3086, 0.8036], ["O", 0.7395, 0.7989, 0.8339], ["Si", 0.9478, 0.1659, 0.9417], ["N", 0.6771, 0.781, 0.7602], ["O", 0.4031, 0.2695, 0.5507], ["O", 0.9992, 0.6623, 0.679], ["O", 0.0497, 0.5607, 0.6161], ["O", 0.2276, 0.553, 0.8862], ["Si", 0.9049, 0.2875, 0.5141], ["O", 0.7478, 0.777, 0.4958], ["O", 0.5455, 0.9113, 0.5199], ["O", 0.8857, 0.0777, 0.5886], ["O", 0.1509, 0.8895, 0.843], ["O", 0.777, 0.7003, 0.5639], ["Si", 0.2725, 0.2825, 0.9312], ["O", 0.5582, 0.3189, 0.9003], ["N", 0.9485, 0.7116, 0.9548], ["Si", 0.7922, 0.675, 0.6083], ["N", 0.2792, 0.3026, 0.8017], ["O", 0.0353, 0.1466, 0.9749], ["O", 0.4658, 0.1953, 0.8132], ["N", 0.1043, 0.6826, 0.5606], ["O", 0.8225, 0.5618, 0.6245], ["O", 0.5526, 0.1864, 0.9614], ["Si", 0.0002, 0.6904, 0.7707], ["O", 0.2585, 0.094, 0.7051], ["O", 0.2313, 0.9614, 0.9545], ["Si", 0.6073, 0.6619, 0.7716], ["Si", 0.7195, 0.6826, 0.5235], ["O", 0.5776, 0.4225, 0.6135], ["O", 0.4197, 0.8691, 0.9002], ["Si", 0.9466, 0.5773, 0.9477], ["O", 0.2484, 0.4845, 0.7598], ["Si", 0.815, 0.5569, 0.8028], ["O", 0.8939, 0.4144, 0.5067], ["N", 0.8738, 0.8958, 0.783], ["Si", 0.7122, 0.8312, 0.8771], ["O", 0.455, 0.3561, 0.7628], ["Si", 0.5357, 0.119, 0.646], ["Si", 0.598, 0.8591, 0.7282], ["Si", 0.0684, 0.5764, 0.7033], ["Si", 0.1992, 0.3717, 0.7713], ["Si", 0.834, 0.4902, 0.5366], ["N", 0.4219, 0.0405, 0.7618], ["O", 0.3333, 0.9478, 0.5264], ["O", 0.4286, 0.4771, 0.9028], ["N", 0.1264, 0.6139, 0.4776], ["O", 0.5981, 0.7811, 0.888], ["Si", 0.6315, 0.349, 0.6607], ["O", 0.481, 0.5837, 0.5796], ["O", 0.1593, 0.2348, 0.669], ["O", 0.0096, 0.7813, 0.5041], ["N", 0.1559, 0.116, 0.4701], ["N", 0.7536, 0.3734, 0.6534], ["N", 0.3398, 0.319, 0.9725], ["Si", 0.1092, 0.704, 0.5125], ["O", 0.3626, 0.2766, 0.6996], ["Si", 0.7422, 0.0474, 0.9174], ["Si", 0.1702, 0.8375, 0.801], ["Si", 0.8188, 0.9742, 0.5749], ["Si", 0.0549, 0.4458, 0.6367], ["O", 0.5944, 0.2298, 0.6544], ["N", 0.5331, 0.5988, 0.6573], ["O", 0.0138, 0.2604, 0.4915], ["O", 0.0504, 0.1121, 0.5406], ["Si", 0.9172, 0.7766, 0.9128], ["N", 0.6739, 0.0048, 0.9571], ["O", 0.9093, 0.9024, 0.5542], ["Si", 0.629, 0.2515, 0.9286], ["O", 0.0639, 0.5254, 0.9483], ["O", 0.1942, 0.5963, 0.6996], ["Si", 0.6224, 0.0205, 0.5184], ["O", 0.3121, 0.0363, 0.8898], ["O", 0.2021, 0.2553, 0.5259], ["N", 0.2824, 0.8092, 0.5837], ["O", 0.8932, 0.2774, 0.9664], ["Si", 0.0552, 0.9477, 0.8668], ["Si", 0.7088, 0.9398, 0.6531], ["Si", 0.1072, 0.1821, 0.5078], ["O", 0.594, 0.6654, 0.5268], ["Si", 0.4889, 0.5221, 0.6201], ["O", 0.5422, 0.1956, 0.7271], ["O", 0.0822, 0.3885, 0.7876], ["Si", 0.2182, 0.0441, 0.9202], ["O", 0.1858, 0.2944, 0.7349], ["Si", 0.8905, 0.4748, 0.8767], ["Si", 0.3054, 0.3295, 0.5309], ["N", 0.875, 0.6743, 0.7904], ["O", 0.3799, 0.4553, 0.6247], ["O", 0.1262, 0.7559, 0.6307], ["O", 0.9406, 0.245, 0.8111], ["O", 0.5172, 0.7571, 0.9568], ["O", 0.4098, 0.6726, 0.9015], ["O", 0.4626, 0.0013, 0.9852], ["N", 0.9951, 0.4049, 0.8583], ["Si", 0.0001, 0.6269, 0.5826], ["O", 0.9264, 0.2644, 0.559], ["Si", 0.5156, 0.5314, 0.7005], ["O", 0.948, 0.3918, 0.6212], ["O", 0.5099, 0.0481, 0.9116], ["O", 0.9232, 0.5785, 0.9017], ["O", 0.3897, 0.5216, 0.7073], ["O", 0.6966, 0.1657, 0.9054], ["O", 0.1024, 0.7241, 0.7973], ["O", 0.7654, 0.9093, 0.6106], ["O", 0.1158, 0.1483, 0.7891], ["O", 0.5864, 0.453, 0.5379], ["Si", 0.0027, 0.9013, 0.5225], ["Si", 0.7938, 0.7955, 0.7912], ["Si", 0.3184, 0.0359, 0.6686], ["Si", 0.2693, 0.4726, 0.602], ["Si", 0.973, 0.3718, 0.8102], ["Si", 0.1726, 0.4975, 0.9252], ["O", 0.6834, 0.713, 0.6251], ["O", 0.4411, 0.9431, 0.589], ["O", 0.8077, 0.5279, 0.848], ["O", 0.8842, 0.4494, 0.7902], ["O", 0.9947, 0.0406, 0.8401], ["Si", 0.577, 0.7331, 0.6508], ["O", 0.4366, 0.5483, 0.503], ["Si", 0.3421, 0.569, 0.9101], ["O", 0.7259, 0.9587, 0.8837], ["Si", 0.4001, 0.7634, 0.7702], ["Si", 0.2448, 0.2243, 0.7039], ["N", 0.5148, 0.0895, 0.5378], ["O", 0.7656, 0.568, 0.5094]]}, "structure_after_r2scan": {"lattice_angstrom": [[12.697, 0.0, 0.0], [0.0, 12.697, 0.0], [0.0, 0.0, 35.037]], "sites_fractional": [["Ga", 0.049, 0.0227, 0.4489], ["In", 0.2513, 0.2256, 0.4467], ["Ga", 0.0429, 0.5237, 0.4481], ["In", 0.2372, 0.7072, 0.4459], ["Ga", 0.5428, 0.0064, 0.4391], ["In", 0.7252, 0.1882, 0.4534], ["Ga", 0.436, 0.4444, 0.464], ["In", 0.7783, 0.7684, 0.4425], ["Sb", 0.1203, 0.3674, 0.4073], ["Sb", 0.3968, 0.1179, 0.4041], ["Sb", 0.1251, 0.8653, 0.407], ["Sb", 0.3956, 0.6022, 0.4096], ["Sb", 0.6031, 0.3565, 0.4198], ["Sb", 0.8951, 0.1217, 0.4076], ["Sb", 0.6214, 0.8582, 0.3988], ["Sb", 0.8947, 0.6174, 0.4062], ["Ga", 0.996, 0.2497, 0.3612], ["In", 0.2501, 0.996, 0.3618], ["Ga", 0.0028, 0.7517, 0.3606], ["In", 0.2489, 0.4991, 0.3619], ["Ga", 0.5054, 0.2549, 0.362], ["In", 0.7579, 0.0057, 0.3609], ["Ga", 0.4904, 0.7376, 0.3593], ["In", 0.7378, 0.4886, 0.3668], ["Sb", 0.1164, 0.125, 0.3171], ["Sb", 0.3836, 0.375, 0.3171], ["Sb", 0.1164, 0.625, 0.3171], ["Sb", 0.3836, 0.875, 0.3171], ["Sb", 0.6164, 0.125, 0.3171], ["Sb", 0.8836, 0.375, 0.3171], ["Sb", 0.6164, 0.625, 0.3171], ["Sb", 0.8836, 0.875, 0.3171], ["Ga", 0.0, 0.0, 0.2718], ["In", 0.25, 0.25, 0.2718], ["Ga", 0.0, 0.5, 0.2718], ["In", 0.25, 0.75, 0.2718], ["Ga", 0.5, 0.0, 0.2718], ["In", 0.75, 0.25, 0.2718], ["Ga", 0.5, 0.5, 0.2718], ["In", 0.75, 0.75, 0.2718], ["Sb", 0.1164, 0.375, 0.2265], ["Sb", 0.3836, 0.125, 0.2265], ["Sb", 0.1164, 0.875, 0.2265], ["Sb", 0.3836, 0.625, 0.2265], ["Sb", 0.6164, 0.375, 0.2265], ["Sb", 0.8836, 0.125, 0.2265], ["Sb", 0.6164, 0.875, 0.2265], ["Sb", 0.8836, 0.625, 0.2265], ["Ga", 0.0, 0.25, 0.1812], ["In", 0.25, 0.0, 0.1812], ["Ga", 0.0, 0.75, 0.1812], ["In", 0.25, 0.5, 0.1812], ["Ga", 0.5, 0.25, 0.1812], ["In", 0.75, 0.0, 0.1812], ["Ga", 0.5, 0.75, 0.1812], ["In", 0.75, 0.5, 0.1812], ["Sb", 0.1164, 0.125, 0.1359], ["Sb", 0.3836, 0.375, 0.1359], ["Sb", 0.1164, 0.625, 0.1359], ["Sb", 0.3836, 0.875, 0.1359], ["Sb", 0.6164, 0.125, 0.1359], ["Sb", 0.8836, 0.375, 0.1359], ["Sb", 0.6164, 0.625, 0.1359], ["Sb", 0.8836, 0.875, 0.1359], ["Ga", 0.0048, 0.9969, 0.0895], ["In", 0.2336, 0.2649, 0.0908], ["Ga", 0.9989, 0.5039, 0.0906], ["In", 0.2425, 0.754, 0.0872], ["Ga", 0.5008, 0.0009, 0.0916], ["In", 0.7391, 0.2574, 0.089], ["Ga", 0.501, 0.5032, 0.0907], ["In", 0.7336, 0.7658, 0.0927], ["Sb", 0.1132, 0.3911, 0.0405], ["Sb", 0.3837, 0.1411, 0.0528], ["Sb", 0.1179, 0.8823, 0.0387], ["Sb", 0.3886, 0.6266, 0.0445], ["Sb", 0.6016, 0.38, 0.0402], ["Sb", 0.8663, 0.1115, 0.0502], ["Sb", 0.6303, 0.9047, 0.0436], ["Sb", 0.8922, 0.6581, 0.0537], ["Ga", 0.9921, 0.2369, 0.0119], ["In", 0.2952, 0.0021, 0.0024], ["Ga", 0.9405, 0.7987, 0.997], ["In", 0.2984, 0.4676, 0.9982], ["Ga", 0.4496, 0.2576, 0.9948], ["In", 0.8163, 0.9755, 0.9862], ["Ga", 0.5066, 0.7761, 0.0054], ["In", 0.7626, 0.5199, 0.0168], ["Si", 0.4209, 0.9881, 0.8836], ["O", 0.1051, 0.0219, 0.8981], ["O", 0.8085, 0.9797, 0.674], ["O", 0.8265, 0.3854, 0.9029], ["N", 0.1631, 0.3643, 0.9141], ["O", 0.4689, 0.8193, 0.7346], ["Si", 0.2869, 0.563, 0.7283], ["O", 0.4587, 0.3746, 0.836], ["O", 0.2869, 0.0886, 0.8177], ["N", 0.769, 0.4166, 0.5726], ["O", 0.2286, 0.062, 0.6345], ["O", 0.7972, 0.2202, 0.503], ["N", 0.1202, 0.218, 0.8511], ["N", 0.6444, 0.0514, 0.4722], ["O", 0.2225, 0.1684, 0.9355], ["O", 0.466, 0.1437, 0.6069], ["O", 0.3257, 0.6716, 0.7456], ["O", 0.9292, 0.5526, 0.5528], ["O", 0.2568, 0.5918, 0.6053], ["Si", 0.979, 0.895, 0.7562], ["O", 0.2936, 0.8192, 0.7902], ["Si", 0.2396, 0.8601, 0.5415], ["O", 0.6062, 0.2569, 0.5661], ["N", 0.4463, 0.0605, 0.6774], ["Si", 0.4837, 0.7725, 0.9106], ["O", 0.0196, 0.0518, 0.6582], ["Si", 0.0065, 0.7451, 0.6482], ["O", 0.2745, 0.4227, 0.5583], ["Si", 0.6399, 0.3786, 0.5715], ["O", 0.9706, 0.9639, 0.4872], ["Si", 0.5193, 0.5551, 0.5353], ["O", 0.1711, 0.4014, 0.6232], ["Si", 0.2093, 0.1872, 0.8157], ["O", 0.0261, 0.5769, 0.7466], ["Si", 0.8189, 0.373, 0.9483], ["O", 0.3548, 0.2824, 0.8938], ["N", 0.6293, 0.8291, 0.6778], ["N", 0.8554, 0.4905, 0.9684], ["O", 0.2234, 0.7649, 0.5085], ["Si", 0.4966, 0.1885, 0.5653], ["Si", 0.4092, 0.0691, 0.8054], ["N", 0.5459, 0.39, 0.6934], ["O", 0.0988, 0.9119, 0.7725], ["O", 0.9873, 0.7758, 0.7377], ["O", 0.6007, 0.9819, 0.7274], ["O", 0.7245, 0.0001, 0.5443], ["O", 0.9674, 0.979, 0.7219], ["O", 0.6982, 0.3301, 0.9555], ["Si", 0.1961, 0.7, 0.596], ["O", 0.7849, 0.7735, 0.9062], ["O", 0.5727, 0.5924, 0.73], ["O", 0.6268, 0.0249, 0.6387], ["O", 0.4727, 0.7682, 0.627], ["Si", 0.4498, 0.9629, 0.5438], ["Si", 0.8232, 0.418, 0.6205], ["O", 0.4567, 0.9937, 0.8392], ["Si", 0.937, 0.9714, 0.6781], ["O", 0.3282, 0.9017, 0.6535], ["O", 0.3336, 0.3476, 0.4857], ["Si", 0.4971, 0.0631, 0.7257], ["O", 0.925, 0.7074, 0.6092], ["O", 0.987, 0.2317, 0.9051], ["Si", 0.0709, 0.3071, 0.8826], ["O", 0.0636, 0.178, 0.6065], ["Si", 0.447, 0.3646, 0.8818], ["O", 0.6884, 0.5709, 0.7888], ["Si", 0.3792, 0.8496, 0.6152], ["Si", 0.0253, 0.1524, 0.8224], ["Si", 0.1171, 0.1246, 0.6434], ["N", 0.8626, 0.067, 0.9346], ["Si", 0.5444, 0.0449, 0.9544], ["Si", 0.9761, 0.1483, 0.5755], ["N", 0.9763, 0.8554, 0.8857], ["N", 0.4954, 0.698, 0.7933], ["Si", 0.4716, 0.2961, 0.7194], ["O", 0.9623, 0.8566, 0.6588], ["N", 0.2732, 0.5469, 0.9486], ["O", 0.044, 0.4555, 0.6825], ["O", 0.1198, 0.9066, 0.5426], ["Si", 0.4129, 0.3018, 0.802], ["O", 0.7354, 0.7977, 0.8332], ["Si", 0.9458, 0.167, 0.9415], ["N", 0.6714, 0.7748, 0.7598], ["O", 0.4002, 0.2621, 0.5505], ["O", 0.9955, 0.6541, 0.6786], ["O", 0.0474, 0.5501, 0.6158], ["O", 0.2223, 0.5587, 0.8834], ["Si", 0.9028, 0.2779, 0.5142], ["O", 0.7486, 0.7714, 0.498], ["O", 0.5438, 0.9038, 0.519], ["O", 0.8832, 0.0679, 0.5884], ["O", 0.1478, 0.8855, 0.842], ["O", 0.7694, 0.6828, 0.5646], ["Si", 0.2704, 0.2853, 0.9294], ["O", 0.555, 0.3257, 0.9021], ["N", 0.9419, 0.7107, 0.9528], ["Si", 0.7915, 0.661, 0.6085], ["N", 0.2771, 0.2976, 0.8013], ["O", 0.0325, 0.1439, 0.9747], ["O", 0.4618, 0.1868, 0.8101], ["N", 0.1044, 0.6715, 0.5605], ["O", 0.823, 0.5488, 0.6252], ["O", 0.5491, 0.1854, 0.9606], ["Si", 0.9954, 0.6842, 0.7703], ["O", 0.2579, 0.0855, 0.7048], ["O", 0.228, 0.9661, 0.9535], ["Si", 0.604, 0.6538, 0.77], ["Si", 0.7175, 0.672, 0.5229], ["O", 0.5769, 0.4142, 0.6127], ["O", 0.4103, 0.8719, 0.9012], ["Si", 0.9431, 0.5763, 0.9453], ["O", 0.2459, 0.4789, 0.7594], ["Si", 0.8109, 0.5504, 0.8017], ["O", 0.8921, 0.4041, 0.5062], ["N", 0.8665, 0.8916, 0.7814], ["Si", 0.7071, 0.8351, 0.8759], ["O", 0.4502, 0.3494, 0.7608], ["Si", 0.5324, 0.1098, 0.6448], ["Si", 0.5936, 0.8529, 0.7269], ["Si", 0.0644, 0.5688, 0.7031], ["Si", 0.1973, 0.3655, 0.7705], ["Si", 0.8328, 0.4814, 0.5356], ["N", 0.4183, 0.0272, 0.7607], ["O", 0.3314, 0.9396, 0.5265], ["O", 0.4223, 0.4804, 0.897], ["N", 0.1291, 0.6049, 0.4776], ["O", 0.5908, 0.7905, 0.8862], ["Si", 0.629, 0.339, 0.6594], ["O", 0.4813, 0.5763, 0.579], ["O", 0.1545, 0.224, 0.6688], ["O", 0.0089, 0.7704, 0.5044], ["N", 0.1559, 0.1063, 0.471], ["N", 0.7519, 0.3588, 0.652], ["N", 0.3374, 0.3222, 0.9709], ["Si", 0.1095, 0.6941, 0.5124], ["O", 0.3603, 0.2679, 0.6973], ["Si", 0.7395, 0.0498, 0.9161], ["Si", 0.1654, 0.8322, 0.8003], ["Si", 0.8164, 0.9647, 0.5742], ["Si", 0.0529, 0.436, 0.6371], ["O", 0.5899, 0.2202, 0.6543], ["N", 0.5308, 0.5903, 0.6565], ["O", 0.0109, 0.2494, 0.4914], ["O", 0.0476, 0.1019, 0.5405], ["Si", 0.9108, 0.7771, 0.9115], ["N", 0.6704, 0.0054, 0.9554], ["O", 0.9071, 0.8919, 0.5541], ["Si", 0.6259, 0.2526, 0.9286], ["O", 0.0621, 0.5288, 0.9455], ["O", 0.19, 0.5898, 0.6992], ["Si", 0.6208, 0.0131, 0.5177], ["O", 0.3086, 0.0421, 0.8886], ["O", 0.1987, 0.2476, 0.5265], ["N", 0.2812, 0.7997, 0.5836], ["O", 0.8911, 0.2758, 0.9662], ["Si", 0.0527, 0.9462, 0.8656], ["Si", 0.7056, 0.9311, 0.6517], ["Si", 0.1049, 0.173, 0.5081], ["O", 0.5916, 0.655, 0.5241], ["Si", 0.4877, 0.5137, 0.6191], ["O", 0.5365, 0.1874, 0.727], ["O", 0.0795, 0.3822, 0.7861], ["Si", 0.2142, 0.0479, 0.919], ["O", 0.1871, 0.2879, 0.7341], ["Si", 0.8856, 0.4695, 0.8753], ["Si", 0.3019, 0.3224, 0.5312], ["N", 0.8701, 0.669, 0.7901], ["O", 0.3799, 0.4457, 0.6241], ["O", 0.1231, 0.7473, 0.6303], ["O", 0.9369, 0.241, 0.8101], ["O", 0.5147, 0.759, 0.9555], ["O", 0.4079, 0.6752, 0.8996], ["O", 0.4611, 0.997, 0.984], ["N", 0.9914, 0.4018, 0.8568], ["Si", 0.9995, 0.6158, 0.5819], ["O", 0.9253, 0.2556, 0.5591], ["Si", 0.5114, 0.5223, 0.6993], ["O", 0.9476, 0.3798, 0.6214], ["O", 0.5057, 0.0492, 0.9103], ["O", 0.916, 0.5746, 0.8998], ["O", 0.3855, 0.5127, 0.7058], ["O", 0.6924, 0.1679, 0.9045], ["O", 0.0973, 0.7196, 0.7968], ["O", 0.7616, 0.8998, 0.6096], ["O", 0.1124, 0.1443, 0.7878], ["O", 0.5851, 0.4444, 0.5372], ["Si", 0.001, 0.8905, 0.5225], ["Si", 0.7892, 0.7892, 0.7909], ["Si", 0.3164, 0.0265, 0.668], ["Si", 0.2675, 0.4639, 0.6028], ["Si", 0.9699, 0.3676, 0.8089], ["Si", 0.17, 0.5003, 0.9221], ["O", 0.687, 0.7024, 0.6276], ["O", 0.4399, 0.9346, 0.5884], ["O", 0.801, 0.5197, 0.8465], ["O", 0.8813, 0.445, 0.7886], ["O", 0.9918, 0.0371, 0.8383], ["Si", 0.5761, 0.7241, 0.6502], ["O", 0.4308, 0.5379, 0.5035], ["Si", 0.3379, 0.5721, 0.9066], ["O", 0.7238, 0.962, 0.8819], ["Si", 0.3952, 0.7584, 0.7684], ["Si", 0.2426, 0.2159, 0.7028], ["N", 0.513, 0.0815, 0.5374], ["O", 0.7654, 0.5592, 0.508]]}, "definitions": "The barrier for holes is the channel's valence edge less the insulator's, and that for electrons is the insulator's conduction edge less the channel's. By our own rule, the glass's valence edge passes over one filled level for every 20 anions, which in oxides usually puts it 0.2 to 0.7 eV under the highest, and with nitrogen can put it further. Its conduction edge passes over up to as many empty levels that are spread over fewer than ten atoms.", "notes_on_the_results": {"caveats": ["The channel has next to no gap in this calculation, and any that the real one has would lower the barrier for electrons."]}, "run_times": ["r²SCAN and HSE06 on the channel's crystal in our DFT code (8 atoms): 296 s on 16 vCPUs (Intel Xeon).", "melt, quench and vibrations of the glass with PET-MAD, 6 runs (121 atoms): 1,526 to 1,768 s each on 4 vCPUs (Intel Xeon).", "r²SCAN relaxation of the glass in our DFT code, 6 runs (121 atoms): 119 to 493 s each on 16 vCPUs (AMD EPYC, Intel Xeon).", "levels of the glass in our DFT code, once with HSE06 and twice with dielectric-dependent PBE0, 6 runs (121 atoms): 172 to 542 s each on 16 vCPUs (AMD EPYC, Intel Xeon).", "melt and quench of the insulator on the channel with PET-MAD, 10 runs (293 atoms): 607 to 1,391 s each on 16 vCPUs (AMD EPYC, Intel Xeon).", "r²SCAN relaxation of the stack in our DFT code, 10 runs (293 atoms): 270 to 1,238 s each on 16 vCPUs (AMD EPYC, Intel Xeon)."]}